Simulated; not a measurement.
{"formula": "Y5IrCu4", "space_group": "P4/mmm", "property": "plasma frequency and Fermi velocity", "method": {"name": "r²SCAN", "program": "The DFT code and BoltzTraP2 26.3.1", "known_error": "In our tests on 28 metals, its plasma frequencies missed the measured ones by 13% in the median and were mostly too high, most of all in the magnets Fe and FeSn, at 1.7 and 2.6 times the measured."}, "notes": ["BoltzTraP2 interpolated the bands from 1680 irreducible k-points. The sums over the Fermi surface are at 300 K, without spin–orbit coupling. The plasma frequency is Drude's, unscreened. All electrons are taken to have one mean free path λ, which isn't calculated. Correlations that make electrons heavier are left out."], "structure": {"cell": {"a": 3.456, "c": 17.303}, "sites": [["Y", "1a", 0, 0, 0], ["Y", "2g", 0, 0, 0.2009], ["Y", "2g", 0, 0, 0.4038], ["Ir", "1d", 0.5, 0.5, 0.5], ["Cu", "2h", 0.5, 0.5, 0.0991], ["Cu", "2h", 0.5, 0.5, 0.3002]], "relaxed_in": "r²SCAN", "starting_structure": "a calculated one from the Alexandria database"}, "values": {"plasma_frequency_eV": 4.46, "rms_fermi_velocity_1e5_m_per_s": 4.92, "resistivity_times_mean_free_path_1e-16_ohm_m2": 13.0, "lowest_plasma_frequency_eV": 3.72, "highest_plasma_frequency_eV": 4.79, "resistivity_times_mean_free_path_along_best_axis_1e-16_ohm_m2": 11.0, "resistivity_times_mean_free_path_along_worst_axis_1e-16_ohm_m2": 20.4}, "ground_state": {"method": "r²SCAN", "program": "dft", "energy_above_hull_meV_per_atom": 46, "magnetic_order": "none"}, "notes_on_the_results": {"notes": ["The plasma frequency is 4.79 eV in the ab plane and 3.72 along c, with a root mean square of 4.46. On their own k-mesh, these sums have 0.65 states per eV and atom at the Fermi level.", "The resistivity times λ is 11.0 × 10⁻¹⁶ Ω m² in the ab plane and 20.4 along c, with a harmonic mean of 13.0."]}, "run_times": {"this_property": ["r²SCAN single point with band energies (10 atoms, 256 k-points, bands at 56 k-points): 16 s on 4 vCPUs (AMD EPYC).", "r²SCAN single point with band energies, 9 runs (10 atoms, 256 k-points): from 11 s (bands at 126 k-points) to 26 s (bands at 840 k-points) on 16 vCPUs (AMD EPYC), summing to 3.1 min.", "BoltzTraP2, band interpolation and Boltzmann transport, 5 runs (10 atoms): from 4 s (10 bands, 56 irreducible k-points) to 24 s (10 bands, 1,680 irreducible k-points) on 4 vCPUs (AMD EPYC), summing to 49 s.", "Together these used 54 vCPU-minutes."]}}